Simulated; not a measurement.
{"formula": "MgZnTe2", "space_group": "P-4m2", "property": "infrared spectrum", "method": {"name": "r²SCAN+rVV10, from the harmonic vibrations at Γ and the Born charges, with the response to a field in r²SCAN", "program": "dft", "known_error": "In our tests of r²SCAN on 200 measured infrared and Raman lines of 41 crystals, half of the frequencies were within 1.6% and nine in ten within 7%, soft ones worst, but no intensity was compared with a measurement."}, "notes": ["By symmetry, the optical modes are A1, seen in Raman spectra alone; and 2B2 + 3E, seen in both Raman and infrared spectra.", "Only a few kinds of bond are examined in naming a mode's motion, so it may also stretch others.", "The lines are at their harmonic, transverse frequencies. Stability away from Γ wasn't calculated. Intensities are areas, averaged over directions and for a mole of the formula as it's written. A relative one has the largest as 100, and is null where symmetry forbids the line. Brackets give the direction of the field that is absorbed. Only the main shares of the kinetic energy are given.", "The values leave out spin–orbit coupling.", "The remaining notes are on the crystal's structure and ground state.", "The gap in r²SCAN+rVV10 is typically 20 to 30% too narrow, by our tests.", "With spin–orbit coupling a gap in r²SCAN+rVV10 is usually too narrow, so it needn't be nearer the real one than the gap without."], "caution": "The crystal's structure or ground state is in some doubt; see the notes after the results.", "values": {"infrared_active_lines": 5, "strongest_line_cm-1": 249, "its_intensity_km_per_mol": 317, "total_intensity_km_per_mol": 814, "highest_polar_longitudinal_frequency_cm-1": 306, "lines": [{"frequency_cm-1": 55, "symmetry": "E (⊥ c)", "relative_intensity": 0, "raman_active": true, "kinetic_energy": "Te 69%, Zn 21%"}, {"frequency_cm-1": 135, "symmetry": "A1", "relative_intensity": null, "raman_active": true, "kinetic_energy": "Te 100%"}, {"frequency_cm-1": 165, "symmetry": "E (⊥ c)", "relative_intensity": 60, "raman_active": true, "kinetic_energy": "Zn 60%, Te 40%", "motion": "stretches Zn–Te"}, {"frequency_cm-1": 173, "symmetry": "B2 (∥ c)", "relative_intensity": 31, "raman_active": true, "kinetic_energy": "Zn 79%, Te 21%", "motion": "stretches Zn–Te"}, {"frequency_cm-1": 249, "symmetry": "E (⊥ c)", "relative_intensity": 100, "raman_active": true, "kinetic_energy": "Mg 83%, Te 17%", "motion": "stretches Mg–Te"}, {"frequency_cm-1": 280, "symmetry": "B2 (∥ c)", "relative_intensity": 65, "raman_active": true, "kinetic_energy": "Mg 93%", "motion": "stretches Mg–Te"}]}, "structure": {"cell": {"a": 4.409, "c": 6.319}, "sites": [["Mg", "1a", 0, 0, 0], ["Zn", "1c", 0.5, 0.5, 0.5], ["Te", "2g", 0, 0.5, 0.2651]], "relaxed_in": "r²SCAN+rVV10", "starting_structure": "a calculated one, made by putting other elements into a structure from the Materials Project or the Crystallography Open Database and relaxing it with the learned potential PET-OMat"}, "ground_state": {"method": "r²SCAN+rVV10", "program": "dft", "energy_above_hull_meV_per_atom": 21, "magnetic_order": "none"}, "notes_on_the_results": {"notes": ["The Born charges, as means over directions and each element's atoms, are 1.90 for Mg, 2.05 for Zn and −1.98 for Te.", "The remaining notes are on the crystal's structure and ground state.", "Another structure of this formula, one from Alexandria in space group I-42d, lies 6 meV per atom below the crystal."]}, "run_times": {"this_property": ["r²SCAN+rVV10 finite-difference Γ-point phonons with their ground state (4 atoms, 108 k-points): 22 s on 4 vCPUs (AMD EPYC).", "r²SCAN DFPT permittivity and Born charges with their ground state (4 atoms, 108 k-points, 500-point k-mesh for the density and further k-points of its own for the field's response): 49 s on 4 vCPUs (Intel Xeon 6975P-C).", "Together these used 4.7 vCPU-minutes."]}}